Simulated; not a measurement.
{"formula": "Cd2OS", "space_group": "Cm", "property": "Seebeck coefficient against doping and temperature", "of": {"carriers": "electrons"}, "method": {"name": "Boltzmann equation at a constant relaxation time, on r²SCAN's bands with spin–orbit coupling", "program": "The DFT code and BoltzTraP2 26.3.1", "known_error": "In our tests on 18 doped crystals with gaps under 1 eV in r²SCAN, it missed 76 measured coefficients by 24 μV/K in the median, and nine in ten by under 100."}, "notes": ["BoltzTraP2 interpolated the bands from 365 k-points that symmetry leaves distinct, and misses further points near the edges by about 1 meV.", "The undoped values hang on the gap, and the coefficient above all on the assumption that electrons and holes have the same relaxation time. At 300 K they hold only for a perfect crystal, since a real one's defects can outnumber so few carriers. At 300 K the coefficient can be tens of μV/K off, since the sums count no state over 18 kT from the Fermi level.", "Each mass is that of one parabolic band with as many electrons and the same conductivity or Seebeck coefficient. Those are of the electrons alone, and count the undoped crystal's own among them.", "The values without an axis are for grains of all orientations side by side. In so low a symmetry the axes are the conductivity's principal ones, which are found anew at each doping and temperature.", "While one sign of carrier conducts, the coefficient depends on how the relaxation time changes with energy, and not on its length. The second set of values has scattering in proportion to the density of states, which in doped crystals missed measurements by more, nearly always falling short, and sometimes had the wrong sign.", "The highest power factor is sought among the dopings of 10¹⁷ to 10²¹ per cm³ that give the coefficient the carriers' own sign, and leave the Fermi level within 0.5 eV of the gap.", "Doping only moves the Fermi level in the static crystal's bands, which is crude at 10²¹ per cm³. Phonon drag and polarons are left out, and whether the crystal can be so doped or so heated isn't calculated.", "The remaining notes are on the crystal's structure and ground state.", "The gap of an oxide of Zn, Cd, In or tetravalent Sn in r²SCAN is often half the real one."], "caution": "Some of these results are doubtful; see the notes after them.", "structure": {"cell": {"a": 12.881, "b": 3.899, "c": 6.564, "beta": 102.65}, "sites": [["Cd", "2a", 0, 0, 0], ["Cd", "2a", 0.2127, 0, 0.697], ["Cd", "2a", 0.4479, 0, 0.4121], ["Cd", "2a", 0.7349, 0, 0.1439], ["O", "2a", 0.1714, 0, 0.003], ["O", "2a", 0.9079, 0, 0.2484], ["S", "2a", 0.4148, 0, 0.7768], ["S", "2a", 0.6493, 0, 0.4601]], "relaxed_in": "r²SCAN", "starting_structure": "a calculated one from the Alexandria database"}, "values": {"net_doping_per_cm3": [1e+18, 1e+19, 1e+20, 1e+21], "seebeck_coefficient_microvolt_per_K": {"300 K": [-220, -77, -24, null], "600 K": [-310, -142, -48, null], "900 K": [-253, -189, -72, null]}, "seebeck_coefficient_with_scattering_by_density_of_states_microvolt_per_K": {"300 K": [-166, -39, -5, null], "600 K": [-249, -84, -11, null], "900 K": [-242, -123, -20, null]}, "seebeck_coefficient_by_axis_microvolt_per_K": {"best conducting": {"300 K": [-218, -78, -25, null], "600 K": [-302, -143, -49, null], "900 K": [-165, -192, -73, null]}, "second": {"300 K": [-221, -75, -25, null], "600 K": [-314, -138, -49, null], "900 K": [-302, -181, -73, null]}, "third": {"300 K": [-221, -79, -23, null], "600 K": [-314, -144, -47, null], "900 K": [-306, -193, -70, null]}}, "conductivity_over_relaxation_time_1e18_per_ohm_m_s": {"300 K": [0.22, 1.9, 12, null], "600 K": [0.2, 1.8, 12, null], "900 K": [0.39, 1.7, 12, null]}, "conductivity_over_relaxation_time_by_axis_1e18_per_ohm_m_s": {"best conducting": {"300 K": [0.23, 2.0, 13, null], "600 K": [0.2, 1.8, 13, null], "900 K": [0.43, 1.7, 12, null]}, "second": {"300 K": [0.23, 1.9, 12, null], "600 K": [0.2, 1.8, 12, null], "900 K": [0.38, 1.6, 12, null]}, "third": {"300 K": [0.21, 1.8, 11, null], "600 K": [0.19, 1.7, 11, null], "900 K": [0.36, 1.6, 11, null]}}, "undoped_seebeck_coefficient_microvolt_per_K": {"300 K": -667, "600 K": -338, "900 K": -232}, "undoped_seebeck_coefficient_with_scattering_by_density_of_states_microvolt_per_K": {"300 K": -884, "600 K": -417, "900 K": -266}, "undoped_seebeck_coefficient_by_axis_microvolt_per_K": {"best conducting": {"300 K": -340, "600 K": -154, "900 K": -94}, "second": {"300 K": -880, "600 K": -453, "900 K": -317}, "third": {"300 K": -924, "600 K": -473, "900 K": -325}}, "undoped_conductivity_over_relaxation_time_1e18_per_ohm_m_s": {"300 K": 5e-05, "600 K": 0.03, "900 K": 0.3}, "undoped_conductivity_over_relaxation_time_by_axis_1e18_per_ohm_m_s": {"best conducting": {"300 K": 6.2e-05, "600 K": 0.036, "900 K": 0.36}, "second": {"300 K": 4.5e-05, "600 K": 0.028, "900 K": 0.29}, "third": {"300 K": 4.2e-05, "600 K": 0.026, "900 K": 0.27}}, "undoped_carriers_of_each_sign_per_cm3": {"300 K": 190000000000000.0, "600 K": 1.3e+17, "900 K": 1.6e+18}, "fermi_level_above_the_conduction_band_bottom_eV": {"300 K": [0.01, 0.13, 0.46, null], "600 K": [-0.05, 0.11, 0.45, null], "900 K": [-0.08, 0.07, 0.44, null]}, "conductivity_mass_in_electron_masses": {"300 K": [0.13, 0.15, 0.23, null], "600 K": [0.14, 0.16, 0.24, null], "900 K": [0.16, 0.17, 0.24, null]}, "seebeck_mass_in_electron_masses": {"300 K": [0.11, 0.12, 0.17, null], "600 K": [0.12, 0.13, 0.18, null], "900 K": [0.13, 0.14, 0.18, null]}, "highest_power_factor_over_relaxation_time_1e10_W_per_m_K2_s": {"300 K": 1.3, "600 K": 3.6, "900 K": 6.6}, "doping_at_that_power_factor_per_cm3": {"300 K": 3e+18, "600 K": 1e+19, "900 K": 3e+19}, "seebeck_coefficient_at_that_power_factor_microvolt_per_K": {"300 K": -133, "600 K": -132, "900 K": -124}, "gap_of_these_bands_eV": 0.56}, "ground_state": {"method": "r²SCAN", "program": "dft", "energy_above_hull_meV_per_atom": 82, "magnetic_order": "none"}, "notes_on_the_results": {"notes": ["The undoped crystal's own electrons and holes change the coefficient by 10 μV/K or more up to 10¹⁸ per cm³ at 900 K, and the second set's often at heavier doping and lower temperature too. Those values hang on the gap, and on giving electrons and holes the same relaxation time. r²SCAN usually makes a gap too narrow. HSE06 gives these bands a gap of 1.19 eV.", "The bands have a gap of 0.56 eV, against a gap of 0.56 eV without spin–orbit coupling.", "Within 0.3 eV of their bottom, the conduction bands have minima at Γ (one valley).", "A null Seebeck coefficient at one doping is where the Fermi level would lie over 0.5 eV beyond the gap, which wasn't calculated.", "The remaining notes are on the crystal's structure and ground state.", "Another structure of this formula, one from Alexandria in space group I-42d, lies 10 meV per atom below the crystal."]}, "run_times": {"this_property": ["r²SCAN+SOC single point with band energies, 4 runs (8 atoms, 128 k-points): from 17 s (bands at 33 k-points) to 36 s (bands at 178 k-points) on 16 vCPUs, summing to 1.7 min.", "BoltzTraP2, band interpolation and Boltzmann transport (8 atoms, 14 bands, 365 irreducible k-points): 36 s on 4 vCPUs (AMD EPYC).", "BoltzTraP2, band interpolation and search for valleys (8 atoms, 14 bands, 365 irreducible k-points): 25 s on 4 vCPUs (AMD EPYC).", "Together these used 32 vCPU-minutes."]}}